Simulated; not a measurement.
{"formula": "BaSe", "space_group": "Fm-3m", "property": "the band gap in LAK, TASK, mTASK or HLE17, semilocal stand-ins for a hybrid", "method": {"name": "a meta-GGA made for gaps, starting from the crystal as relaxed in r²SCAN+rVV10", "program": "VASP 6.6.1", "settings": {"functional": "TASK"}, "run_in": "TASK", "in_general": "Each meta-GGA is self-consistent on the ground state's structure and magnetic order, without spin–orbit coupling. In our tests against measured gaps, mean errors for s–p semiconductors and wide-gap insulators were: TASK +0.1 and −0.5 eV, mTASK +0.4 and +0.5, LAK −0.2 and −2.4, HLE17 −0.3 and −1.7, and r²SCAN −0.6 and −2.5. All were low for oxides with empty d shells, and TASK averaged −0.7 in oxides and fluorides. VASP gives the levels, and our own scripts find the band edges. Any check in GPAW calls Libxc through a wrapper of our own for LAK and HLE17, and makes some of its PAW files afresh."}, "structure": {"cell": {"a": 6.608}, "sites": [["Ba", "4a", 0, 0, 0], ["Se", "4b", 0.5, 0.5, 0.5]], "relaxed_in": "r²SCAN+rVV10", "starting_structure": "a measured one from the Crystallography Open Database"}, "values": {"band_gap_in_TASK_in_eV": 3.5, "excess_of_the_least_direct_gap_over_the_band_gap_in_TASK_in_eV": 0.18}, "notes_on_the_results": {"notes": ["Band gap in TASK, by VASP, on the structure that r²SCAN+rVV10 gave: 3.50 eV, indirect, from Γ to X. The least direct gap is 3.68 eV, at X.", "Band gap in r²SCAN+rVV10 itself, by our DFT code in the ground state: 2.31 eV, indirect, from Γ to X."]}, "run_times": {"this_calculation": ["VASP, TASK ground state and band-edge search (2 atoms, 5×5×5 k-mesh): 36 s on 16 vCPUs (AMD EPYC)."]}}